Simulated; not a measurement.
{"subject": "A step of wet etching: the Mo–N bond of MoO₂(OH)–NHMoO₂OH, attacked in water by H₂O₂, keeping its O–O bond, with 3 further water molecules", "context": "The cluster is a free molecule that stands for one site of the oxidised surface of a nitride of Mo, with no lattice to hold it. A metal starts with at most four neighbours here, fewer than it has in many solids, and so may react far more easily than its film. Its levels include its uptake of water, which is taken to be fast, so they aren't like for like with a nonmetal's. It can take up only the case's own few waters, which it shares with any second metal, so it may still have too few. The etchant is met in peroxide baths. Clusters and etchants are crossed systematically, so this needn't be a workable etch, and one step's rate isn't a film's etch rate.", "cluster_smiles": "[O]=[Mo](=[O])([OH])[NH:2][Mo:1](=[O])(=[O])[OH]", "etchant_smiles": "[OH:3]O", "numbered_atoms": "1 is the centre, 2 leaves it, and 3 or an atom like it attacks. Protons on N, O, S and halogens are free to move, so the names are of the starting forms.", "total_charge": 0, "method": {"search": "A learned potential (OrbMol-v2), with a correction for the solvent that we fitted to DFT, searched at random for the complexes, intermediates and saddles, with protons passing directly or by way of the other molecules. It kept only paths on which the named etchant breaks the named bond, though a water may bind the centre too, and which leave the cluster's other bonds whole. So an attack by another of the molecules, on another bond or on a capping group may be faster. It also left out structures with a further bridge to a metal, which can be much lower. Most of that search ran on a quicker network that we taught to copy the potential, which then refined the lowest. A second search tried more of the waters on each metal, and other ways of sharing them and their protons, at the minima and saddles of the likelier paths, and a third did so again at those that then seemed to decide the barrier. DFT converged those that seemed clearly lower, and ωB97M-V chose among them. B3LYP-D4 binds each of a metal's ligands about 10 kJ/mol more weakly than ωB97M-V. That, and its liking for H₃O⁺, were then allowed for in choosing those forms, the paths and the side wells. All structures are closed shells, so no path by way of radicals, or of the solid's own electrons and holes, was searched.", "structures_and_vibrations": "B3LYP-D4 in PySCF, in a C-PCM continuum of water with SMD's radii (but at least 2 Å for metals), then converged the lowest candidates, followed each saddle downhill to both its ends by relaxations in short steps, and gave the vibrations, by differences of its forces. Its basis is def2-SVP on H to F, and def2-TZVP on heavier atoms without the main groups' f functions, with diffuse functions on N, chalcogens and halogens. Every structure, vibration and energy here is from DFT or beyond. ", "energies": "Final energies are single points by PySCF, in the def2-TZVPD basis with density fitting, in SMD's continuum of water at 25 °C, with SMD18's radii for Br and I and at least 2 Å for each metal. Elements past Kr have def2's scalar-relativistic core potentials, and there is no other relativity, no spin–orbit coupling and no counterpoise correction. The second continuum is C-PCM, with 1.2 times the van der Waals radii (1.32 Å for H, and at least 2.4 Å for metals) and no surface tensions. The values in a vacuum are on the same structures. There most ions with two or more negative charges don't bind their last electrons, which only the basis holds in. CCSD(T) is a composite estimate of its basis limit in a vacuum, with ωB97M-V's solvation energy added: Hartree–Fock in quadruple zeta, MP2's correlation extrapolated from triple and quadruple zeta (both by PySCF), and Psi4's DLPNO-CCSD(T) less its local MP2 in triple zeta, with its normal cut-offs, but for a tight one on pairs and looser ones on triples. The bases are jun-cc-pV(n+d)Z for H, B to F and Al to Cl, cc-pwCVnZ for the d block, and aug-cc-pwCVnZ less its highest diffuse shell for the heavier p block, with core potentials from Cu on. The d block's outer cores and the heavier p block's d shells are correlated, and other cores are frozen. On 14 small reactions of ours, the local approximation was 0.014 eV (0.6% of their mean size) from canonical CCSD(T) on average, and at most 0.04 eV (3%), and bound every complex a little too weakly.", "charges_and_bond_orders": "Charges, Wiberg's bond orders (both in intrinsic atomic orbitals) and frontier levels are ωB97M-V's in SMD. Atoms are numbered by their lines in that point's own structure, and angles are in degrees.", "free_energies": "A free energy adds to each method's energy the zero-point and thermal terms of a rigid rotor and harmonic oscillator, with Grimme's free-rotor entropy for soft modes, at 1 mol/L. Each state is the lowest arrangement that was found for it, with no symmetry number or entropy of conformers, so values are for one bond. Changes of conformer and of hydrogen bonds, the moves of protons away from an intermediate's centre or within the reactants' and products' complexes, and a metal's uptake of water are all taken to be fast.", "barriers_and_rates": "The barrier is the largest rise in free energy along the path, from the separate reactants, their complex, or any intermediate that is reached before that rise's top. B3LYP-D4, with estimated thermal terms, judges which minima off the path are so reached. But where such a minimum seemed deep enough to raise the barrier, and its way in lay within about 30 kJ/mol of that top, ωB97M-V at 25 °C settles it for all methods. Every method's barrier is along the path that is lowest by ωB97M-V, which needn't be its own lowest. Rates are Eyring's, with no tunnelling or recrossing. The continuum is that of pure water at 25 °C at every temperature, which is a rough stand-in for a hot or concentrated bath, and its own entropy is counted in the energy. Bringing molecules together costs a gas's entropy here, so a barrier from the separate reactants probably grows too fast with temperature, by roughly 15 kJ/mol in 100 K, and these rates give no reliable activation energy."}, "known_errors": "These calculations missed their check against measurements, in every method. On 31 measured rates of molecules in water, ωB97M-V's barriers are 13 kJ/mol (17%) off on average, which is over a hundredfold in rate. It orders 49 of 53 clearly different pairs of molecules' rates rightly, but its differences are about as far off as the measured ones are large. Against 19 etch rates of Si, Ge and their compounds, each taken as one site's barrier, it's 27 kJ/mol (30%) off, and orders only 16 of 21 clear pairs rightly, so it doesn't predict selectivities. Its 22 activation energies are 30 kJ/mol (51%) too low on average. No molecule tested an oxidation, fluoride's attack on Si, or any bond of Si or Ge but Si–O, and nothing tested HfO₂, ZrO₂, a low-k film or any III–V compound but AlN. For metals, ωB97M-V's barriers are 15 kJ/mol (29%) too low on average for eight exchanges on dissolved Al and Ga. Against nine etch rates of metals' oxides they are 44 (54%) too low, and order only 8 of 14 clear pairs rightly. In our own tests, three new searches in place of the one, with an earlier and less thorough way of following them up, moved 102 barriers by 4 kJ/mol (6%) on average, 13 of them by over 10, and by at most 26. Converging and vibrating the structures again in a triple-zeta basis on every atom moved 21 smaller cases' barriers by 1.2 kJ/mol (1.4%) on average, and by at most 4. The forces leave out the grid's response. Adding it, on a finer grid, moved 34 structures' free energies by 0.3 kJ/mol on average (0.4% of a typical barrier), and by at most 3.", "separate_reactants": {"about": "The zero of every level is the cluster alone at 1 mol/L, and the etchant together with its waters at 1 mol/L, each in the continuum. Its metal has taken up no more water there, so the other levels include any that it then binds.", "cluster": {"centre": "Mo6", "centre's_charge": 1.9, "centre's_neighbours": [{"atoms": "Mo6–N5", "group": "NH(Mo), which leaves", "length_ang": 1.949, "bond_order": 0.83, "charge": -0.98, "hydrogen_bonds_accepted": 0}, {"atoms": "Mo6–O7", "group": "O", "length_ang": 1.699, "bond_order": 1.72, "charge": -0.62, "hydrogen_bonds_accepted": 0, "angle_from_the_leaving_atom": 108}, {"atoms": "Mo6–O8", "group": "O", "length_ang": 1.699, "bond_order": 1.72, "charge": -0.62, "hydrogen_bonds_accepted": 0, "angle_from_the_leaving_atom": 108}, {"atoms": "Mo6–O9", "group": "OH", "length_ang": 1.877, "bond_order": 0.84, "charge": -0.78, "hydrogen_bonds_accepted": 0, "angle_from_the_leaving_atom": 111}], "highest_filled_eV": -10.605, "lowest_empty_eV": -0.742}, "etchant_with_its_waters": {"molecules": "H₂O₂ + 3 H₂O", "highest_filled_eV": -10.452}}, "mechanism": "binding first: the metal takes a new group, beside its waters or in place of one, and the bond breaks afterwards", "lowest_path_found": [{"point": "the reactants' complex", "molecules": "Mo₂H₉NO₉ + H₂O₂", "free_energy_at_25_C_kJ_per_mol": {"ωB97M-V": -4.5, "PBE0-D3(BJ)": 6.0, "r²SCAN-D4": -15.0, "LC-ωPBE-D3(BJ)": -6.3, "ωB97M-V in C-PCM": -11.7}, "energy_without_thermal_terms_by_ωB97M-V_kJ_per_mol": -100.0, "centre": "Mo6", "centre's_charge": 1.87, "centre's_neighbours": [{"atoms": "Mo6–N5", "group": "NH₂(Mo), which leaves", "length_ang": 2.186, "bond_order": 0.45, "charge": -0.94, "hydrogen_bonds_accepted": 0}, {"atoms": "Mo6–O7", "group": "O", "length_ang": 1.692, "bond_order": 1.83, "charge": -0.54, "hydrogen_bonds_accepted": 0, "angle_from_the_leaving_atom": 94}, {"atoms": "Mo6–O8", "group": "O", "length_ang": 1.712, "bond_order": 1.66, "charge": -0.6, "hydrogen_bonds_accepted": 1, "angle_from_the_leaving_atom": 91}, {"atoms": "Mo6–O9", "group": "OH", "length_ang": 1.908, "bond_order": 0.81, "charge": -0.78, "hydrogen_bonds_accepted": 0, "angle_from_the_leaving_atom": 154}, {"atoms": "Mo6–O12", "group": "OH₂", "length_ang": 2.258, "bond_order": 0.25, "charge": -0.73, "hydrogen_bonds_accepted": 0, "angle_from_the_leaving_atom": 74}, {"atoms": "Mo6–O14", "group": "OH₂", "length_ang": 2.337, "bond_order": 0.19, "charge": -0.74, "hydrogen_bonds_accepted": 0, "angle_from_the_leaving_atom": 86}]}, {"point": "saddle 1", "what": "Between the two ends of its descents, Mo6–O10 forms.", "unstable_mode_per_cm": "87i", "that_mode_mostly_changes": ["Mo6–O10"], "free_energy_at_25_C_kJ_per_mol": {"ωB97M-V": -4.2, "PBE0-D3(BJ)": 7.6, "r²SCAN-D4": -8.0, "LC-ωPBE-D3(BJ)": -5.2, "ωB97M-V in C-PCM": -15.6}, "energy_without_thermal_terms_by_ωB97M-V_kJ_per_mol": -86.2, "centre": "Mo6", "centre's_charge": 1.83, "centre's_neighbours": [{"atoms": "Mo6–N5", "group": "NH₂(Mo), which leaves", "length_ang": 2.092, "bond_order": 0.53, "charge": -0.95, "hydrogen_bonds_accepted": 0}, {"atoms": "Mo6–O7", "group": "O", "length_ang": 1.733, "bond_order": 1.52, "charge": -0.72, "hydrogen_bonds_accepted": 1, "angle_from_the_leaving_atom": 104}, {"atoms": "Mo6–O8", "group": "O", "length_ang": 1.735, "bond_order": 1.5, "charge": -0.74, "hydrogen_bonds_accepted": 1, "angle_from_the_leaving_atom": 110}, {"atoms": "Mo6–O9", "group": "O", "length_ang": 1.721, "bond_order": 1.6, "charge": -0.71, "hydrogen_bonds_accepted": 0, "angle_from_the_leaving_atom": 112}, {"atoms": "Mo6–O10", "group": "OH(O)", "length_ang": 3.139, "bond_order": 0.04, "charge": -0.41, "hydrogen_bonds_accepted": 0, "angle_from_the_leaving_atom": 69}]}, {"point": "intermediate 1", "what": "an intermediate with the bond whole, and a new group other than water on the metal", "molecules": "Mo₂H₇NO₉ + 2 H₂O", "free_energy_at_25_C_kJ_per_mol": {"ωB97M-V": -12.7, "PBE0-D3(BJ)": -3.5, "r²SCAN-D4": -21.8, "LC-ωPBE-D3(BJ)": -16.3, "ωB97M-V in C-PCM": -26.2}, "energy_without_thermal_terms_by_ωB97M-V_kJ_per_mol": -93.6, "centre": "Mo6", "centre's_charge": 1.85, "centre's_neighbours": [{"atoms": "Mo6–N5", "group": "NH₂(Mo), which leaves", "length_ang": 2.202, "bond_order": 0.42, "charge": -0.94, "hydrogen_bonds_accepted": 0}, {"atoms": "Mo6–O7", "group": "O", "length_ang": 1.699, "bond_order": 1.77, "charge": -0.57, "hydrogen_bonds_accepted": 0, "angle_from_the_leaving_atom": 91}, {"atoms": "Mo6–O8", "group": "O", "length_ang": 1.696, "bond_order": 1.78, "charge": -0.57, "hydrogen_bonds_accepted": 0, "angle_from_the_leaving_atom": 92}, {"atoms": "Mo6–O9", "group": "OH", "length_ang": 1.902, "bond_order": 0.81, "charge": -0.79, "hydrogen_bonds_accepted": 0, "angle_from_the_leaving_atom": 155}, {"atoms": "Mo6–O10", "group": "OH(O)", "length_ang": 2.364, "bond_order": 0.17, "charge": -0.41, "hydrogen_bonds_accepted": 0, "angle_from_the_leaving_atom": 76}, {"atoms": "Mo6–O12", "group": "OH₂", "length_ang": 2.233, "bond_order": 0.26, "charge": -0.74, "hydrogen_bonds_accepted": 0, "angle_from_the_leaving_atom": 79}]}, {"point": "saddle 2", "what": "Between the two ends of its descents, H25 moves from O10 to O13.", "unstable_mode_per_cm": "407i", "that_mode_mostly_changes": ["O13–H25", "O10–H25"], "free_energy_at_25_C_kJ_per_mol": {"ωB97M-V": 5.0, "PBE0-D3(BJ)": 5.0, "r²SCAN-D4": -15.7, "LC-ωPBE-D3(BJ)": -2.2, "ωB97M-V in C-PCM": -3.5}, "energy_without_thermal_terms_by_ωB97M-V_kJ_per_mol": -63.3, "centre": "Mo6", "centre's_charge": 1.86, "centre's_neighbours": [{"atoms": "Mo6–N5", "group": "NH₂(Mo), which leaves", "length_ang": 2.412, "bond_order": 0.23, "charge": -0.97, "hydrogen_bonds_accepted": 0}, {"atoms": "Mo6–O7", "group": "O", "length_ang": 1.703, "bond_order": 1.75, "charge": -0.58, "hydrogen_bonds_accepted": 0, "angle_from_the_leaving_atom": 86}, {"atoms": "Mo6–O8", "group": "O", "length_ang": 1.705, "bond_order": 1.76, "charge": -0.58, "hydrogen_bonds_accepted": 0, "angle_from_the_leaving_atom": 166}, {"atoms": "Mo6–O9", "group": "OH", "length_ang": 1.9, "bond_order": 0.81, "charge": -0.79, "hydrogen_bonds_accepted": 0, "angle_from_the_leaving_atom": 80}, {"atoms": "Mo6–O10", "group": "OH(O)", "length_ang": 2.116, "bond_order": 0.39, "charge": -0.43, "hydrogen_bonds_accepted": 0, "angle_from_the_leaving_atom": 83}, {"atoms": "Mo6–O14", "group": "OH₂", "length_ang": 2.239, "bond_order": 0.26, "charge": -0.75, "hydrogen_bonds_accepted": 0, "angle_from_the_leaving_atom": 78}], "other_changing_bonds": [{"atoms": "O10–H25", "length_ang": 1.197, "bond_order": 0.42}, {"atoms": "O13–H25", "length_ang": 1.207, "bond_order": 0.41}]}, {"point": "intermediate 2", "what": "an intermediate with the bond whole, and a new group other than water on the metal", "molecules": "Mo₂H₇NO₉ + 2 H₂O", "free_energy_at_25_C_kJ_per_mol": {"ωB97M-V": -11.3, "PBE0-D3(BJ)": -6.2, "r²SCAN-D4": -22.4, "LC-ωPBE-D3(BJ)": -15.3, "ωB97M-V in C-PCM": -22.4}, "energy_without_thermal_terms_by_ωB97M-V_kJ_per_mol": -89.7, "centre": "Mo6", "centre's_charge": 1.82, "centre's_neighbours": [{"atoms": "Mo6–N5", "group": "NH₂(Mo), which leaves", "length_ang": 2.2, "bond_order": 0.42, "charge": -0.94, "hydrogen_bonds_accepted": 0}, {"atoms": "Mo6–O7", "group": "O", "length_ang": 1.698, "bond_order": 1.8, "charge": -0.55, "hydrogen_bonds_accepted": 0, "angle_from_the_leaving_atom": 93}, {"atoms": "Mo6–O8", "group": "O", "length_ang": 1.697, "bond_order": 1.78, "charge": -0.55, "hydrogen_bonds_accepted": 0, "angle_from_the_leaving_atom": 95}, {"atoms": "Mo6–O9", "group": "OH₂", "length_ang": 2.319, "bond_order": 0.21, "charge": -0.75, "hydrogen_bonds_accepted": 0, "angle_from_the_leaving_atom": 78}, {"atoms": "Mo6–O10", "group": "O(O)", "length_ang": 1.942, "bond_order": 0.74, "charge": -0.44, "hydrogen_bonds_accepted": 0, "angle_from_the_leaving_atom": 154}, {"atoms": "Mo6–O14", "group": "OH₂", "length_ang": 2.245, "bond_order": 0.25, "charge": -0.74, "hydrogen_bonds_accepted": 1, "angle_from_the_leaving_atom": 80}]}, {"point": "saddle 3", "what": "Between the two ends of its descents, Mo6–N5 breaks and Mo6–O11 goes from 2.78 to 2.27 Å.", "unstable_mode_per_cm": "71i", "that_mode_mostly_changes": ["N5–Mo6"], "free_energy_at_25_C_kJ_per_mol": {"ωB97M-V": 8.1, "PBE0-D3(BJ)": -5.2, "r²SCAN-D4": -24.7, "LC-ωPBE-D3(BJ)": 3.5, "ωB97M-V in C-PCM": 8.6}, "energy_without_thermal_terms_by_ωB97M-V_kJ_per_mol": -64.1, "centre": "Mo6", "centre's_charge": 1.89, "centre's_neighbours": [{"atoms": "Mo6–N5", "group": "NH₂(Mo), which leaves", "length_ang": 3.177, "bond_order": 0.05, "charge": -0.93, "hydrogen_bonds_accepted": 0}, {"atoms": "Mo6–O7", "group": "O", "length_ang": 1.699, "bond_order": 1.74, "charge": -0.61, "hydrogen_bonds_accepted": 0, "angle_from_the_leaving_atom": 72}, {"atoms": "Mo6–O8", "group": "O", "length_ang": 1.7, "bond_order": 1.72, "charge": -0.61, "hydrogen_bonds_accepted": 0, "angle_from_the_leaving_atom": 177}, {"atoms": "Mo6–O9", "group": "OH", "length_ang": 1.883, "bond_order": 0.8, "charge": -0.78, "hydrogen_bonds_accepted": 1, "angle_from_the_leaving_atom": 78}, {"atoms": "Mo6–O10", "group": "O(O)", "length_ang": 1.939, "bond_order": 0.68, "charge": -0.44, "hydrogen_bonds_accepted": 0, "angle_from_the_leaving_atom": 71}]}, {"point": "the products' complex", "molecules": "MoH₈NO₅⁺ + MoHO₅⁻ + H₂O", "free_energy_at_25_C_kJ_per_mol": {"ωB97M-V": -92.8, "PBE0-D3(BJ)": -84.7, "r²SCAN-D4": -113.7, "LC-ωPBE-D3(BJ)": -96.7, "ωB97M-V in C-PCM": -109.6}, "energy_without_thermal_terms_by_ωB97M-V_kJ_per_mol": -176.4, "centre": "Mo6", "centre's_charge": 1.91, "centre's_neighbours": [{"atoms": "Mo6–N5", "group": "NH₃(Mo), which leaves", "length_ang": 5.843, "bond_order": 0, "charge": -0.77, "hydrogen_bonds_accepted": 0}, {"atoms": "Mo6–O7", "group": "O", "length_ang": 1.719, "bond_order": 1.58, "charge": -0.68, "hydrogen_bonds_accepted": 1}, {"atoms": "Mo6–O8", "group": "O", "length_ang": 1.726, "bond_order": 1.54, "charge": -0.7, "hydrogen_bonds_accepted": 1}, {"atoms": "Mo6–O9", "group": "OH", "length_ang": 1.949, "bond_order": 0.66, "charge": -0.79, "hydrogen_bonds_accepted": 2}, {"atoms": "Mo6–O10", "group": "O(O)", "length_ang": 1.977, "bond_order": 0.61, "charge": -0.49, "hydrogen_bonds_accepted": 0}, {"atoms": "Mo6–O11", "group": "O(O)", "length_ang": 1.916, "bond_order": 0.76, "charge": -0.43, "hydrogen_bonds_accepted": 0}]}], "barrier": {"at_25_C_kJ_per_mol": {"ωB97M-V": 20.7, "PBE0-D3(BJ)": 8.4, "r²SCAN-D4": 6.9, "LC-ωPBE-D3(BJ)": 19.8, "ωB97M-V in C-PCM": 34.8}, "range_over_the_methods_kJ_per_mol": 27.9, "that_range_as_percent_of_ωB97M-V's_barrier": 134, "by_ωB97M-V_it_runs": "from intermediate 1 to saddle 3", "its_parts_by_ωB97M-V_kJ_per_mol": {"energy_in_a_vacuum": 41.8, "the_continuum": -12.3, "zero_point_energy": -9.7, "thermal_enthalpy": -2.0, "minus_T_times_entropy": 2.9}, "the_same_rise_by_the_structures'_B3LYP-D4_kJ_per_mol": 6.4}, "rates": [{"celsius": 25, "barrier_by_ωB97M-V_kJ_per_mol": 20.7, "log10_of_the_rate_per_second_with_1_mol_per_L_of_etchant": {"ωB97M-V": 9.2, "PBE0-D3(BJ)": 11.3, "r²SCAN-D4": 11.6, "LC-ωPBE-D3(BJ)": 9.3, "ωB97M-V in C-PCM": 6.7}}, {"celsius": 80, "barrier_by_ωB97M-V_kJ_per_mol": 21.4, "log10_of_the_rate_per_second_with_1_mol_per_L_of_etchant": {"ωB97M-V": 9.7, "PBE0-D3(BJ)": 9.9, "r²SCAN-D4": 11.9, "LC-ωPBE-D3(BJ)": 9.8, "ωB97M-V in C-PCM": 7.6}}], "net_reaction": {"about": "That bond's reaction with the neutral reagent, between separate molecules in the continuum with no explicit water, each at 1 mol/L but for water, which is pure. The form of [NH2][Mo](=[O])(=[O])[OH] that is used has NH₃(Mo) and O(Mo) in place of the named form's NH₂(Mo) and OH(Mo), since none was found that is clearly lower by ωB97M-V. Against eight measured equilibria, ωB97M-V's net reactions are 28 kJ/mol (109%) too favourable for the four in which HF replaces a borate's OH, and 6 (47%) off on average for the rest.", "smiles": "OO + [O]=[Mo](=[O])([OH])[NH][Mo](=[O])(=[O])[OH] >> [NH2][Mo](=[O])(=[O])[OH] + [O]=[Mo](=[O])([OH])[O]O", "free_energy_at_25_C_kJ_per_mol": {"ωB97M-V": -50.3, "PBE0-D3(BJ)": -46.6, "r²SCAN-D4": -62.8, "LC-ωPBE-D3(BJ)": -47.8, "CCSD(T)": -58.7, "ωB97M-V in C-PCM": -51.3}, "energy_without_thermal_terms_by_ωB97M-V_kJ_per_mol": -52.7}, "starts_in_the_search": 16515, "series": ["MO₂(OH)–NHMO₂OH, in which what changes is the element M", "MoO₂(OH)–NHMoO₂OH with each etchant"], "structures_ang": {"the separate cluster": ["O 0.164 -0.481 -2.992", "Mo 0.051 0.493 -1.607", "O 1.577 1.134 -1.212", "O -1.147 1.915 -1.856", "N -0.518 -0.642 -0.127", "Mo -0.017 -0.482 1.750", "O 0.111 1.175 2.108", "O -1.243 -1.191 2.688", "O 1.590 -1.389 2.093", "H -1.884 1.821 -2.487", "H -1.121 -1.439 -0.374", "H 2.438 -0.914 2.017"], "the reactants' complex": ["O 0.546 -1.273 2.249", "Mo -0.933 -1.310 1.327", "O -2.256 -1.799 2.310", "O -0.731 -2.555 0.125", "N -1.412 0.108 -0.208", "Mo -0.128 0.788 -1.842", "O -1.420 1.406 -2.742", "O 0.446 2.098 -0.902", "O 1.117 0.545 -3.267", "O 2.125 0.824 1.698", "O 1.227 1.950 1.728", "O -0.584 -1.379 -2.285", "O -1.246 0.892 2.429", "O 1.592 -0.371 -0.763", "H -0.613 -1.978 -1.492", "H -1.742 0.972 0.234", "H 1.514 -1.327 -0.616", "H -2.238 -0.291 -0.672", "H 1.000 2.075 0.772", "H -0.394 1.376 2.317", "H 0.032 -1.784 -2.918", "H -1.338 0.750 3.384", "H 1.981 0.178 -3.011", "H 1.893 0.024 0.087", "H 1.564 0.080 2.057"], "saddle 1": ["O -1.342 2.526 -0.894", "Mo -0.053 1.667 -0.210", "O 0.636 3.018 0.937", "O 1.086 1.474 -1.469", "N -0.943 -0.295 -0.714", "Mo 0.033 -2.136 -0.521", "O -0.530 -2.746 1.000", "O 1.751 -1.903 -0.450", "O -0.396 -3.239 -1.770", "O 0.887 -0.682 -3.168", "O -0.388 -0.311 -3.720", "O -0.117 -0.802 2.918", "O 1.441 0.440 1.078", "O -1.373 1.121 1.575", "H -0.281 -1.637 2.422", "H -1.197 -0.185 -1.707", "H -0.152 0.114 -4.564", "H -1.831 -0.357 -0.203", "H 1.139 0.120 -2.651", "H 1.062 0.019 1.887", "H -0.125 -1.016 3.863", "H 1.423 2.786 1.461", "H 1.857 -0.296 0.582", "H -1.570 1.896 2.127", "H -1.018 0.422 2.191"], "intermediate 1": ["O -3.205 -1.605 0.702", "Mo -1.566 -1.391 0.233", "O -1.199 -2.554 -0.995", "O -0.570 -1.564 1.657", "N -1.523 0.574 -0.490", "Mo 0.327 1.501 -1.243", "O 0.183 0.654 -2.709", "O -0.434 2.999 -1.474", "O 2.188 1.893 -1.216", "O 1.033 -0.610 -0.446", "O 1.805 -0.747 0.747", "O 0.617 1.738 0.959", "O -1.171 1.085 2.789", "O 1.411 -2.662 -1.895", "H -0.106 1.578 1.639", "H -1.923 1.174 0.242", "H 1.507 -2.470 -2.842", "H -2.187 0.633 -1.273", "H 1.117 -1.149 1.343", "H -0.927 1.357 3.687", "H 1.340 1.141 1.239", "H -1.019 0.120 2.758", "H 2.522 2.555 -0.587", "H 0.459 -2.868 -1.763", "H 1.320 -1.381 -1.061"], "saddle 2": ["O -2.699 -2.469 0.125", "Mo -1.675 -1.259 -0.548", "O -2.543 -0.347 -1.754", "O -0.240 -1.996 -1.205", "N -1.092 0.040 0.904", "Mo 0.625 1.709 0.615", "O -0.610 2.723 0.026", "O 2.087 2.568 0.438", "O 0.387 1.781 2.498", "O 0.727 0.887 -1.331", "O 1.620 -0.161 -1.697", "O 0.633 -2.221 2.099", "O -0.874 1.172 -3.100", "O 1.841 -0.133 0.987", "H 1.160 -2.714 2.747", "H -0.813 -0.502 1.731", "H 1.417 -0.936 1.407", "H -1.897 0.606 1.195", "H 1.018 -0.958 -1.630", "H -1.170 2.097 -3.154", "H 0.397 -2.870 1.416", "H -1.638 0.642 -2.722", "H 1.184 1.709 3.053", "H 2.201 -0.435 0.128", "H -0.047 1.067 -2.227"], "intermediate 2": ["O 1.041 3.996 -0.602", "Mo -0.396 3.047 -0.698", "O -1.383 3.613 -1.995", "O -1.282 3.089 0.795", "N 0.120 1.065 -1.087", "Mo 1.631 0.117 0.201", "O 2.929 0.652 -0.754", "O 1.462 1.239 1.464", "O 1.317 -1.496 -1.434", "O 2.457 -1.379 1.122", "O 1.875 -1.881 2.325", "O -1.859 0.724 2.133", "O -1.098 -2.629 -0.935", "O -0.211 -0.920 0.957", "H -1.724 1.588 1.681", "H -0.740 0.502 -1.052", "H -0.682 -1.556 0.362", "H 0.457 0.996 -2.055", "H 0.908 -1.784 2.147", "H 0.460 -1.989 -1.421", "H -2.798 0.516 2.013", "H -1.871 -2.402 -1.476", "H 1.460 -1.210 -2.351", "H -0.892 -0.319 1.402", "H -1.182 -3.577 -0.741"], "saddle 3": ["O 0.688 0.749 -1.818", "Mo 0.925 -1.004 -1.540", "O 2.035 -1.264 -0.229", "O 1.493 -1.716 -3.001", "N -0.764 -1.804 -1.025", "Mo -2.638 0.483 0.140", "O -3.366 -1.012 0.491", "O -3.699 1.695 0.682", "O -1.089 0.647 1.198", "O -2.623 0.603 -1.795", "O -1.704 1.715 -1.585", "O 2.913 0.824 1.366", "O 0.937 2.078 0.373", "O 0.333 -1.302 2.142", "H -1.424 -2.177 -1.709", "H -0.883 -2.243 -0.111", "H -0.599 -0.167 1.570", "H 2.781 0.012 0.823", "H -0.788 1.322 -1.795", "H 1.767 1.656 0.831", "H 1.003 -1.429 1.440", "H 0.926 1.660 -0.560", "H 0.129 1.647 0.800", "H -0.128 -2.153 2.210", "H 3.777 1.178 1.105"], "the products' complex": ["O -0.766 -1.899 1.473", "Mo 0.868 -1.061 1.865", "O 2.052 -2.284 1.748", "O 0.725 -0.765 3.533", "N 2.452 0.476 1.669", "Mo -2.391 -0.352 -1.493", "O -2.611 0.686 -0.140", "O -2.032 -1.958 -0.972", "O -0.644 0.260 -2.104", "O -3.047 0.075 -3.309", "O -4.070 -0.460 -2.409", "O -0.204 0.817 1.295", "O 1.187 -0.928 -0.440", "O 0.609 2.300 -0.726", "H 3.277 0.203 2.212", "H 2.160 1.398 2.006", "H -0.444 0.197 -3.053", "H -1.131 0.669 1.008", "H 0.165 3.161 -0.768", "H 0.536 -0.505 -1.051", "H -1.160 -1.991 0.570", "H 2.748 0.581 0.695", "H 1.421 -1.781 -0.836", "H 0.133 1.726 -1.368", "H 0.164 1.435 0.593"]}, "run_times": ["search by a learned potential (OrbMol-v2) plus a model of solvation, 2 runs (25 atoms): 664 to 849 s each on 32 vCPUs (AMD EPYC, Intel Xeon).", "convergence of saddles, with the descents to their ends, by B3LYP-D4 in C-PCM water, in PySCF, 7 runs (25 atoms): 352 to 3,438 s each on 16 vCPUs (AMD EPYC, Intel Xeon).", "relaxation of the lowest candidates by B3LYP-D4 in C-PCM water, in PySCF, 14 runs (25 atoms): 64 to 1,445 s each on 16 vCPUs (AMD EPYC, Intel Xeon).", "search by a learned potential (OrbMol-v2) plus a model of solvation, 7 runs (8 to 25 atoms): 18 to 1,900 s each on 16 vCPUs (AMD EPYC, Intel Xeon).", "vibrations by B3LYP-D4 in C-PCM water, in PySCF, 13 runs (25 atoms): 616 to 1,268 s each on 32 vCPUs (AMD EPYC, Intel Xeon).", "def2-TZVPD single points in PySCF, in four functionals in SMD water, and in ωB97M-V also in C-PCM and a vacuum, 18 runs (25 atoms): 995 to 1,594 s each on 8 vCPUs (AMD EPYC, Intel Xeon).", "relaxation of the lowest candidates by B3LYP-D4 in C-PCM water, in PySCF (12 atoms): 277 s on 8 vCPUs (AMD EPYC).", "vibrations by B3LYP-D4 in C-PCM water, in PySCF (12 atoms): 234 s on 16 vCPUs (AMD EPYC).", "relaxation of the lowest candidates by B3LYP-D4 in C-PCM water, in PySCF, 4 runs (4 to 13 atoms): 19 to 172 s each on 4 vCPUs (AMD EPYC).", "vibrations by B3LYP-D4 in C-PCM water, in PySCF, 4 runs (4 to 13 atoms): 13 to 184 s each on 4 vCPUs (AMD EPYC, Intel Xeon).", "search by a learned potential (OrbMol-v2) plus a model of solvation, 3 runs (4 to 8 atoms): 34 to 172 s each on 4 vCPUs (AMD EPYC).", "def2-TZVPD single points in PySCF, in four functionals in SMD water, and in ωB97M-V also in C-PCM and a vacuum, 5 runs (4 to 13 atoms): 22 to 563 s each on 4 vCPUs (AMD EPYC, Intel Xeon)."]}